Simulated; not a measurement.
{"material": "NbRh on Ge(110)", "family": "metallic compounds on silicon and germanium", "design": {"semiconductor": "Ge", "face": "(110)", "contact": "NbRh"}, "name": "NbRh on Ge(110)", "semiconductor": "Ge", "semiconductor_face": "(110)", "contact": "NbRh", "contact_structure": "relaxed from COD 2310202", "contact_space_group": "P4/mmm", "spin": "none, so any magnetic order is left out", "terminating_element": null, "segregated_element": null, "method": "Periodic cells of alternating semiconductor and contact, each with two interfaces and its own orientation of the contact, which takes the strain. The learned potential PET-MAD chose each cell's endings and arrangement. Our DFT code then relaxed all but the semiconductor's middle in r²SCAN (PAW, 480 eV). A barrier joins r²SCAN's Fermi level to the bulk's HSE06 band edges through the electrostatic potential in that middle, with spin–orbit coupling in the valence edge. It and the interface energy are means of the cell's two interfaces. The interface energy is against the bulk semiconductor and the strained contact, whose strain energy is the learned potential's, at the chemical potentials given, which are in the middle of any range that is left free, and against the pure element for any added atoms. That with no reservoir has each cell at the potentials that favour it least, of those that the two crystals allow. A relaxation has settled once its forces are under 0.12 eV/Å and the next step promises under 0.03 eV, or once they are under 0.35 eV/Å and two steps have gained under 0.03 eV.", "check_against_measurements": {"summary": "This method failed its comparison with measurements on such contacts. Against published barriers of 12 compound contacts on Si and Ge, half of them sputtered nitrides and most with one reading, it was 0.30 eV off (root mean square). The difference between two contacts was 0.36 eV off, which is worse than the 0.26 eV of predicting none, and had the right sign in only 7 of 18 pairs that differ by 0.2 eV or more. Three of the nitrides, including the worst miss, had an amorphous layer at the interface, which the calculation lacks, but it fails without them too. SiGe and interface energies are unchecked. So these values are this method's, and aren't known to be a real contact's.", "properties": {}}, "known_limit": "In the comparison with measurements, six of the seven contacts on Ge whose electron barriers were calculated under 0.35 eV measure 0.49 to 0.60 eV. So a low calculated electron barrier on Ge, or a high one for holes, is probably not a real contact's.", "notes": ["every interface is clean and at 0 K; the search lets the outer 3 to 4 Å of each crystal mix, which for a reactive metal can take up most or all of the contact, as that may be only 11 Å thick", "the search is short and can miss the lowest arrangement, and the barriers have no image lowering or band bending", "the k-mesh is shifted to leave out the zone's centre, so states at a band's very edge aren't sampled; a negative barrier means that the Fermi level lies in the band, and its size is rough", "VASP supplied the band edges' small steps from the k-mesh to the true extrema, and the spin–orbit shift"], "caution": "Some of these results are doubtful; see the notes after them.", "electron_barrier_eV": 0.54, "hole_barrier_eV": 0.11, "hse06_band_gap_eV": 0.65, "interface_energy_J_per_m2": 0.34, "interface_energy_with_no_reservoir_J_per_m2": 0.71, "values_are": "means over the cells", "cells_without_a_result": 0, "barrier_standard_error_eV": 0.07, "barrier_standard_error_is": "from the 0.14 eV by which such a contact's cells usually scatter", "chemical_potentials_against_the_elements_eV": {"Ge": 0.0, "Nb": -0.45, "Rh": -0.45}, "cells": [{"contact_face": "(100)", "contact_strains_percent": [4.2, -0.4], "area_angstrom2": 68.3, "formula": "Ge78Nb24Rh30", "electron_barrier_eV": 0.63, "hole_barrier_eV": 0.02, "interface_energy_J_per_m2": 0.18, "k_mesh": [4, 4, 1], "largest_force_eV_per_angstrom": 0.109, "relaxation_settled": true, "thickest_mixed_layer_angstrom": 1.9, "contact_atoms": 54, "contact_atoms_over_3.6_angstrom_from_the_semiconductors": 24, "structure_from_the_learned_potential": {"lattice_angstrom": [[4.013, 5.676, 0.0], [-8.027, 5.676, 0.0], [1.115, 1.521, 37.761]], "species": ["Rh", "Rh", "Rh", "Rh", "Rh", "Rh", "Nb", "Nb", "Nb", "Nb", "Nb", "Nb", "Ge", "Rh", "Ge", "Rh", "Rh", "Rh", "Ge", "Rh", "Ge", "Ge", "Ge", "Rh", "Ge", "Ge", "Ge", "Ge", "Ge", "Ge", "Ge", "Ge", "Ge", "Ge", "Ge", "Ge", "Ge", "Ge", "Ge", "Ge", "Ge", "Ge", "Ge", "Ge", "Ge", "Ge", "Ge", "Ge", "Ge", "Ge", "Ge", "Ge", "Ge", "Ge", "Ge", "Ge", "Ge", "Ge", "Ge", "Ge", "Ge", "Ge", "Ge", "Ge", "Ge", "Ge", "Ge", "Ge", "Ge", "Ge", "Ge", "Ge", "Ge", "Ge", "Ge", "Ge", "Ge", "Ge", "Ge", "Ge", "Ge", "Ge", "Ge", "Ge", "Ge", "Ge", "Ge", "Ge", "Ge", "Ge", "Ge", "Rh", "Ge", "Rh", "Rh", "Ge", "Rh", "Ge", "Rh", "Rh", "Ge", "Ge", "Nb", "Nb", "Nb", "Nb", "Nb", "Nb", "Rh", "Rh", "Rh", "Rh", "Rh", "Rh", "Nb", "Nb", "Nb", "Nb", "Nb", "Nb", "Rh", "Rh", "Rh", "Rh", "Rh", "Rh", "Nb", "Nb", "Nb", "Nb", "Nb", "Nb"], "cartesian_positions_angstrom": [[-5.753, 4.311, -16.143], [-1.769, 1.353, -16.147], [-0.416, 6.179, -16.138], [-4.393, 8.895, -16.052], [0.866, 2.28, -16.008], [-3.186, 5.41, -16.032], [-3.544, 2.959, -14.868], [-7.712, 5.532, -14.745], [-2.199, 7.725, -14.815], [-0.973, 3.902, -14.725], [1.706, 4.421, -14.403], [-5.185, 7.011, -14.324], [2.178, 6.888, -13.603], [-5.169, 4.481, -13.448], [-2.837, 5.45, -13.426], [-0.288, 6.325, -13.41], [0.45, 2.148, -13.269], [-3.712, 9.066, -13.194], [-1.311, 8.142, -12.104], [-2.696, 3.124, -12.147], [-6.891, 5.634, -12.139], [-0.351, 4.228, -12.019], [-5.75, 8.808, -11.931], [-4.33, 6.594, -11.652], [-3.608, 4.678, -10.475], [-2.232, 7.037, -10.127], [-2.188, 1.58, -10.238], [-0.104, 5.654, -10.006], [-0.006, 0.348, -10.009], [-5.91, 7.349, -9.911], [-2.067, 8.476, -8.092], [-3.963, 10.066, -8.1], [-4.016, 4.169, -8.062], [-2.026, 2.751, -8.04], [-0.045, 4.232, -8.004], [2.071, 2.991, -7.908], [-2.007, 7.095, -6.02], [-6.02, 7.095, -6.02], [2.007, 7.095, -6.02], [-4.013, 5.676, -6.02], [-8.027, 5.676, -6.02], [0.0, 5.676, -6.02], [-4.013, 4.257, -4.013], [-4.013, 9.932, -4.013], [0.0, 4.257, -4.013], [-2.007, 8.514, -4.013], [-6.02, 8.514, -4.013], [-2.007, 2.838, -4.013], [-2.007, 7.095, -2.007], [-6.02, 7.095, -2.007], [2.007, 7.095, -2.007], [-4.013, 5.676, -2.007], [-8.027, 5.676, -2.007], [0.0, 5.676, -2.007], [-4.013, 4.257, 0.0], [-4.013, 9.932, 0.0], [0.0, 4.257, 0.0], [-2.007, 8.514, 0.0], [-6.02, 8.514, 0.0], [-2.007, 2.838, 0.0], [-2.007, 7.095, 2.007], [-6.02, 7.095, 2.007], [2.007, 7.095, 2.007], [-4.013, 5.676, 2.007], [-8.027, 5.676, 2.007], [0.0, 5.676, 2.007], [-4.013, 4.257, 4.013], [-4.013, 9.932, 4.013], [0.0, 4.257, 4.013], [-2.007, 8.514, 4.013], [-6.02, 8.514, 4.013], [-2.007, 2.838, 4.013], [-2.007, 7.095, 6.02], [-6.02, 7.095, 6.02], [2.007, 7.095, 6.02], [-4.013, 5.676, 6.02], [-8.027, 5.676, 6.02], [0.0, 5.676, 6.02], [-2.009, 8.567, 7.947], [1.996, 2.847, 7.969], [-3.994, 4.258, 7.994], [0.02, 4.294, 8.078], [-4.042, 9.94, 8.096], [-1.985, 2.852, 8.154], [-6.195, 6.832, 9.749], [-1.951, 7.038, 9.813], [-3.974, 5.538, 10.092], [0.174, 5.698, 10.115], [-4.169, 11.057, 10.331], [-2.196, 2.434, 10.677], [-1.748, 8.533, 11.697], [2.012, 6.041, 11.811], [1.188, 2.172, 11.824], [-6.089, 5.238, 11.884], [-3.486, 4.04, 12.047], [-1.073, 4.872, 12.044], [-0.904, 2.682, 13.043], [-3.976, 10.462, 13.265], [-2.056, 6.715, 13.357], [1.813, 3.776, 13.428], [0.459, 7.514, 13.377], [-4.43, 6.016, 13.489], [-1.535, 9.241, 14.399], [-6.832, 7.047, 14.471], [-0.142, 5.118, 14.641], [2.426, 6.242, 14.766], [-2.751, 4.218, 14.729], [-4.148, 8.241, 14.849], [-0.778, 2.821, 15.981], [0.508, 7.612, 16.032], [-3.506, 10.525, 16.047], [-4.802, 5.749, 16.04], [-2.121, 6.667, 16.075], [1.852, 3.828, 16.16], [2.516, 6.182, 17.617], [-1.458, 9.061, 17.315], [-0.165, 5.24, 17.504], [-6.806, 7.162, 17.4], [-4.122, 8.11, 17.561], [-2.811, 4.322, 17.494], [-0.761, 2.866, 18.827], [-4.803, 5.774, 18.832], [0.572, 7.617, 18.834], [1.899, 3.834, 18.946], [-3.442, 10.464, 18.875], [-2.118, 6.738, 18.886], [2.579, 6.171, 20.411], [-1.334, 9.094, 20.098], [-0.125, 5.289, 20.261], [-6.793, 7.139, 20.172], [-4.099, 8.146, 20.323], [-2.713, 4.366, 20.147]]}, "structure_relaxed_in_r2scan": {"lattice_angstrom": [[4.013, 5.676, 0.0], [-8.027, 5.676, 0.0], [1.072, 1.521, 37.749]], "species": ["Rh", "Rh", "Rh", "Rh", "Rh", "Rh", "Nb", "Nb", "Nb", "Nb", "Nb", "Nb", "Ge", "Rh", "Ge", "Rh", "Rh", "Rh", "Ge", "Rh", "Ge", "Ge", "Ge", "Rh", "Ge", "Ge", "Ge", "Ge", "Ge", "Ge", "Ge", "Ge", "Ge", "Ge", "Ge", "Ge", "Ge", "Ge", "Ge", "Ge", "Ge", "Ge", "Ge", "Ge", "Ge", "Ge", "Ge", "Ge", "Ge", "Ge", "Ge", "Ge", "Ge", "Ge", "Ge", "Ge", "Ge", "Ge", "Ge", "Ge", "Ge", "Ge", "Ge", "Ge", "Ge", "Ge", "Ge", "Ge", "Ge", "Ge", "Ge", "Ge", "Ge", "Ge", "Ge", "Ge", "Ge", "Ge", "Ge", "Ge", "Ge", "Ge", "Ge", "Ge", "Ge", "Ge", "Ge", "Ge", "Ge", "Ge", "Ge", "Rh", "Ge", "Rh", "Rh", "Ge", "Rh", "Ge", "Rh", "Rh", "Ge", "Ge", "Nb", "Nb", "Nb", "Nb", "Nb", "Nb", "Rh", "Rh", "Rh", "Rh", "Rh", "Rh", "Nb", "Nb", "Nb", "Nb", "Nb", "Nb", "Rh", "Rh", "Rh", "Rh", "Rh", "Rh", "Nb", "Nb", "Nb", "Nb", "Nb", "Nb"], "cartesian_positions_angstrom": [[-5.82, 4.298, -16.136], [-1.795, 1.395, -16.099], [-0.434, 6.125, -16.104], [-4.442, 8.933, -16.071], [0.856, 2.29, -16.043], [-3.192, 5.298, -16.037], [-3.704, 2.9, -14.729], [-7.806, 5.553, -14.776], [-2.299, 7.654, -14.816], [-1.103, 3.864, -14.716], [1.62, 4.416, -14.485], [-5.234, 7.017, -14.324], [2.076, 6.845, -13.551], [-5.337, 4.588, -13.465], [-2.921, 5.402, -13.413], [-0.376, 6.259, -13.394], [0.353, 2.143, -13.305], [-3.799, 9.101, -13.233], [-1.499, 8.146, -12.176], [-2.637, 3.125, -12.105], [-7.164, 5.581, -12.147], [-0.4, 4.204, -11.985], [-5.815, 8.717, -12.007], [-4.309, 6.627, -11.657], [-3.616, 4.697, -10.47], [-2.203, 7.038, -10.11], [-2.195, 1.591, -10.185], [-0.09, 5.649, -9.984], [-0.02, 0.351, -9.915], [-5.903, 7.285, -9.907], [-2.06, 8.473, -8.072], [-3.965, 10.042, -8.058], [-4.018, 4.186, -8.047], [-2.032, 2.768, -8.015], [-0.043, 4.222, -7.992], [2.073, 2.962, -7.924], [-2.007, 7.095, -6.02], [-6.02, 7.095, -6.02], [2.007, 7.095, -6.02], [-4.013, 5.676, -6.02], [-8.027, 5.676, -6.02], [0.0, 5.676, -6.02], [-4.013, 4.257, -4.013], [-4.013, 9.932, -4.013], [0.0, 4.257, -4.013], [-2.007, 8.514, -4.013], [-6.02, 8.514, -4.013], [-2.007, 2.838, -4.013], [-2.007, 7.095, -2.007], [-6.02, 7.095, -2.007], [2.007, 7.095, -2.007], [-4.013, 5.676, -2.007], [-8.027, 5.676, -2.007], [0.0, 5.676, -2.007], [-4.013, 4.257, 0.0], [-4.013, 9.932, 0.0], [0.0, 4.257, 0.0], [-2.007, 8.514, 0.0], [-6.02, 8.514, 0.0], [-2.007, 2.838, 0.0], [-2.007, 7.095, 2.007], [-6.02, 7.095, 2.007], [2.007, 7.095, 2.007], [-4.013, 5.676, 2.007], [-8.027, 5.676, 2.007], [0.0, 5.676, 2.007], [-4.013, 4.257, 4.013], [-4.013, 9.932, 4.013], [0.0, 4.257, 4.013], [-2.007, 8.514, 4.013], [-6.02, 8.514, 4.013], [-2.007, 2.838, 4.013], [-2.007, 7.095, 6.02], [-6.02, 7.095, 6.02], [2.007, 7.095, 6.02], [-4.013, 5.676, 6.02], [-8.027, 5.676, 6.02], [0.0, 5.676, 6.02], [-1.996, 8.565, 7.941], [2.012, 2.85, 7.948], [-4.004, 4.286, 8.001], [0.026, 4.294, 8.075], [-4.027, 9.924, 8.064], [-2.004, 2.862, 8.106], [-6.254, 6.911, 9.781], [-1.964, 7.05, 9.83], [-3.956, 5.513, 10.125], [0.19, 5.708, 10.119], [-4.122, 11.075, 10.253], [-2.352, 2.372, 10.572], [-1.691, 8.536, 11.728], [2.125, 6.074, 11.79], [1.068, 2.246, 11.825], [-5.996, 5.254, 11.808], [-3.428, 4.009, 12.064], [-1.035, 4.85, 12.034], [-0.93, 2.731, 13.19], [-3.964, 10.441, 13.122], [-2.015, 6.684, 13.372], [1.766, 3.815, 13.429], [0.542, 7.524, 13.43], [-4.398, 6.015, 13.478], [-1.527, 9.238, 14.351], [-6.803, 7.049, 14.427], [-0.11, 5.177, 14.658], [2.502, 6.174, 14.779], [-2.745, 4.268, 14.776], [-4.161, 8.268, 14.823], [-0.764, 2.841, 16.031], [0.518, 7.658, 16.054], [-3.465, 10.504, 16.074], [-4.772, 5.744, 16.045], [-2.121, 6.729, 16.065], [1.879, 3.848, 16.159], [2.543, 6.228, 17.623], [-1.446, 9.075, 17.339], [-0.117, 5.272, 17.466], [-6.772, 7.147, 17.322], [-4.11, 8.082, 17.572], [-2.777, 4.341, 17.556], [-0.766, 2.911, 18.845], [-4.797, 5.764, 18.836], [0.561, 7.643, 18.849], [1.901, 3.852, 18.912], [-3.437, 10.473, 18.872], [-2.108, 6.712, 18.885], [2.585, 6.211, 20.381], [-1.389, 9.078, 20.134], [-0.118, 5.297, 20.21], [-6.803, 7.188, 20.12], [-4.093, 8.138, 20.348], [-2.756, 4.343, 20.237]]}}, {"contact_face": "(001)", "contact_strains_percent": [5.7, -0.4], "area_angstrom2": 68.3, "formula": "Ge80Nb24Rh32", "electron_barrier_eV": 0.56, "hole_barrier_eV": 0.09, "interface_energy_J_per_m2": 0.25, "k_mesh": [6, 2, 1], "largest_force_eV_per_angstrom": 0.044, "relaxation_settled": true, "thickest_mixed_layer_angstrom": 0.0, "contact_atoms": 56, "contact_atoms_over_3.6_angstrom_from_the_semiconductors": 26, "structure_from_the_learned_potential": {"lattice_angstrom": [[0.0, 5.676, 0.0], [-12.04, 0.0, 0.0], [-0.009, -2.668, 39.044]], "species": ["Nb", "Nb", "Nb", "Nb", "Nb", "Nb", "Nb", "Nb", "Rh", "Rh", "Rh", "Rh", "Rh", "Rh", "Rh", "Rh", "Ge", "Ge", "Ge", "Ge", "Ge", "Ge", "Ge", "Ge", "Ge", "Ge", "Ge", "Ge", "Ge", "Ge", "Ge", "Ge", "Ge", "Ge", "Ge", "Ge", "Ge", "Ge", "Ge", "Ge", "Ge", "Ge", "Ge", "Ge", "Ge", "Ge", "Ge", "Ge", "Ge", "Ge", "Ge", "Ge", "Ge", "Ge", "Ge", "Ge", "Ge", "Ge", "Ge", "Ge", "Ge", "Ge", "Ge", "Ge", "Ge", "Ge", "Ge", "Ge", "Ge", "Ge", "Ge", "Ge", "Ge", "Ge", "Ge", "Ge", "Ge", "Ge", "Ge", "Ge", "Ge", "Ge", "Ge", "Ge", "Ge", "Ge", "Ge", "Ge", "Ge", "Ge", "Ge", "Ge", "Ge", "Ge", "Ge", "Ge", "Rh", "Rh", "Rh", "Rh", "Rh", "Rh", "Rh", "Rh", "Nb", "Nb", "Nb", "Nb", "Nb", "Nb", "Nb", "Nb", "Rh", "Rh", "Rh", "Rh", "Rh", "Rh", "Rh", "Rh", "Nb", "Nb", "Nb", "Nb", "Nb", "Nb", "Nb", "Nb", "Rh", "Rh", "Rh", "Rh", "Rh", "Rh", "Rh", "Rh"], "cartesian_positions_angstrom": [[-4.005, 4.898, -15.848], [-7.144, 2.052, -15.815], [-0.871, 2.049, -15.808], [-10.028, 2.027, -15.791], [-7.122, 4.88, -15.771], [-0.893, 4.877, -15.765], [-4.006, 2.067, -15.752], [-10.029, 4.86, -15.717], [-5.525, 0.627, -13.99], [-2.49, 0.627, -13.985], [-5.483, 3.486, -13.94], [-2.531, 3.486, -13.94], [-8.498, 0.624, -13.784], [-11.552, 0.624, -13.778], [-8.446, 3.408, -13.744], [-11.607, 3.408, -13.74], [-4.008, 4.917, -12.505], [-6.72, 2.062, -12.384], [-1.29, 2.064, -12.383], [-10.024, 4.83, -12.342], [-10.025, 2.056, -12.33], [-7.011, 4.869, -12.342], [-1.003, 4.871, -12.341], [-4.011, 0.128, -10.163], [-10.03, 1.24, -10.014], [-6.092, 1.497, -10.015], [-1.93, 1.5, -10.017], [-7.933, 5.542, -10.014], [-0.09, 5.546, -10.01], [-4.014, 4.351, -8.107], [-10.034, 2.776, -8.06], [-5.988, 2.883, -8.008], [-2.041, 2.883, -8.007], [-8.029, 4.197, -7.991], [0.001, 4.197, -7.99], [-2.007, 1.419, -6.02], [-10.033, 1.419, -6.02], [-6.02, 1.419, -6.02], [0.0, 0.0, -6.02], [-8.027, 0.0, -6.02], [-4.013, 0.0, -6.02], [0.0, 4.257, -4.013], [-8.027, 4.257, -4.013], [-4.013, 4.257, -4.013], [-10.033, 2.838, -4.013], [-6.02, 2.838, -4.013], [-2.007, 2.838, -4.013], [-10.033, 1.419, -2.007], [-6.02, 1.419, -2.007], [-2.007, 1.419, -2.007], [-8.027, 0.0, -2.007], [-4.013, 0.0, -2.007], [0.0, 0.0, -2.007], [-8.027, 4.257, 0.0], [-4.013, 4.257, 0.0], [0.0, 4.257, 0.0], [-6.02, 2.838, 0.0], [-2.007, 2.838, 0.0], [-10.033, 2.838, 0.0], [-6.02, 1.419, 2.007], [-2.007, 1.419, 2.007], [-10.033, 1.419, 2.007], [-4.013, 0.0, 2.007], [0.0, 0.0, 2.007], [-8.027, 0.0, 2.007], [-4.013, 4.257, 4.013], [0.0, 4.257, 4.013], [-8.027, 4.257, 4.013], [-2.007, 2.838, 4.013], [-10.033, 2.838, 4.013], [-6.02, 2.838, 4.013], [-2.007, 1.419, 6.02], [-10.033, 1.419, 6.02], [-6.02, 1.419, 6.02], [0.0, 0.0, 6.02], [-8.027, 0.0, 6.02], [-4.013, 0.0, 6.02], [-2.015, 2.899, 7.988], [-6.02, 2.901, 7.988], [-12.013, 4.214, 8.009], [-8.063, 4.212, 8.008], [-4.016, 4.321, 8.062], [-10.037, 2.744, 8.107], [-6.114, 1.548, 10.008], [-7.956, 5.599, 10.012], [-0.076, 5.603, 10.017], [-1.916, 1.555, 10.014], [-4.012, 0.184, 10.015], [-10.034, 1.293, 10.161], [-7.022, 2.225, 12.336], [-0.996, 2.225, 12.344], [-7.312, 5.029, 12.376], [-0.707, 5.029, 12.383], [-4.008, 5.041, 12.332], [-4.006, 2.268, 12.337], [-10.03, 2.178, 12.5], [-5.592, 3.692, 13.741], [-2.429, 3.692, 13.748], [-5.538, 0.798, 13.78], [-2.485, 0.798, 13.787], [-8.556, 3.612, 13.935], [-11.5, 3.614, 13.941], [-8.512, 0.796, 13.977], [-11.544, 0.796, 13.982], [-4.016, 2.234, 15.712], [-6.929, 2.219, 15.766], [-10.021, 5.027, 15.755], [-1.091, 2.219, 15.763], [-4.017, 5.067, 15.786], [-6.9, 5.048, 15.809], [-1.12, 5.048, 15.81], [-10.022, 2.194, 15.85], [-5.49, 0.816, 17.678], [-2.529, 0.816, 17.67], [-11.558, 0.782, 17.597], [-8.502, 0.782, 17.61], [-5.492, 3.637, 17.678], [-2.527, 3.637, 17.67], [-11.556, 3.629, 17.602], [-8.503, 3.629, 17.614], [-4.007, 5.066, 19.563], [-1.011, 5.053, 19.52], [-10.04, 5.04, 19.476], [-7.014, 5.054, 19.523], [-4.007, 2.23, 19.569], [-1.01, 2.215, 19.52], [-10.04, 2.201, 19.472], [-7.015, 2.216, 19.522], [-5.537, 0.804, 21.44], [-2.486, 0.803, 21.444], [-11.516, 0.797, 21.362], [-8.552, 0.797, 21.356], [-5.538, 3.65, 21.446], [-2.485, 3.65, 21.449], [-11.515, 3.619, 21.362], [-8.553, 3.619, 21.357]]}, "structure_relaxed_in_r2scan": {"lattice_angstrom": [[0.0, 5.676, 0.0], [-12.04, 0.0, 0.0], [-0.0, -2.649, 38.99]], "species": ["Nb", "Nb", "Nb", "Nb", "Nb", "Nb", "Nb", "Nb", "Rh", "Rh", "Rh", "Rh", "Rh", "Rh", "Rh", "Rh", "Ge", "Ge", "Ge", "Ge", "Ge", "Ge", "Ge", "Ge", "Ge", "Ge", "Ge", "Ge", "Ge", "Ge", "Ge", "Ge", "Ge", "Ge", "Ge", "Ge", "Ge", "Ge", "Ge", "Ge", "Ge", "Ge", "Ge", "Ge", "Ge", "Ge", "Ge", "Ge", "Ge", "Ge", "Ge", "Ge", "Ge", "Ge", "Ge", "Ge", "Ge", "Ge", "Ge", "Ge", "Ge", "Ge", "Ge", "Ge", "Ge", "Ge", "Ge", "Ge", "Ge", "Ge", "Ge", "Ge", "Ge", "Ge", "Ge", "Ge", "Ge", "Ge", "Ge", "Ge", "Ge", "Ge", "Ge", "Ge", "Ge", "Ge", "Ge", "Ge", "Ge", "Ge", "Ge", "Ge", "Ge", "Ge", "Ge", "Ge", "Rh", "Rh", "Rh", "Rh", "Rh", "Rh", "Rh", "Rh", "Nb", "Nb", "Nb", "Nb", "Nb", "Nb", "Nb", "Nb", "Rh", "Rh", "Rh", "Rh", "Rh", "Rh", "Rh", "Rh", "Nb", "Nb", "Nb", "Nb", "Nb", "Nb", "Nb", "Nb", "Rh", "Rh", "Rh", "Rh", "Rh", "Rh", "Rh", "Rh"], "cartesian_positions_angstrom": [[-4.014, 4.895, -15.773], [-7.047, 2.029, -15.791], [-0.972, 2.029, -15.788], [-10.026, 2.029, -15.751], [-7.024, 4.861, -15.747], [-0.996, 4.86, -15.744], [-4.014, 2.062, -15.699], [-10.026, 4.853, -15.683], [-5.557, 0.611, -13.871], [-2.465, 0.611, -13.874], [-5.513, 3.498, -13.849], [-2.509, 3.499, -13.851], [-8.491, 0.609, -13.806], [-11.567, 0.609, -13.806], [-8.454, 3.378, -13.717], [-11.605, 3.378, -13.715], [-4.01, 4.903, -12.458], [-6.739, 2.081, -12.32], [-1.284, 2.081, -12.323], [-10.029, 4.806, -12.347], [-10.029, 2.006, -12.36], [-7.053, 4.869, -12.317], [-0.967, 4.87, -12.319], [-4.012, 0.132, -10.13], [-10.032, 1.228, -10.021], [-6.106, 1.49, -9.978], [-1.919, 1.491, -9.979], [-7.931, 5.537, -10.002], [-0.093, 5.538, -10.002], [-4.013, 4.348, -8.092], [-10.033, 2.772, -8.06], [-5.993, 2.89, -7.994], [-2.032, 2.89, -7.995], [-8.036, 4.194, -7.984], [0.01, 4.195, -7.985], [-2.007, 1.419, -6.02], [-10.033, 1.419, -6.02], [-6.02, 1.419, -6.02], [0.0, 0.0, -6.02], [-8.027, 0.0, -6.02], [-4.013, 0.0, -6.02], [0.0, 4.257, -4.013], [-8.027, 4.257, -4.013], [-4.013, 4.257, -4.013], [-10.033, 2.838, -4.013], [-6.02, 2.838, -4.013], [-2.007, 2.838, -4.013], [-10.033, 1.419, -2.007], [-6.02, 1.419, -2.007], [-2.007, 1.419, -2.007], [-8.027, 0.0, -2.007], [-4.013, 0.0, -2.007], [0.0, 0.0, -2.007], [-8.027, 4.257, 0.0], [-4.013, 4.257, 0.0], [0.0, 4.257, 0.0], [-6.02, 2.838, 0.0], [-2.007, 2.838, 0.0], [-10.033, 2.838, 0.0], [-6.02, 1.419, 2.007], [-2.007, 1.419, 2.007], [-10.033, 1.419, 2.007], [-4.013, 0.0, 2.007], [0.0, 0.0, 2.007], [-8.027, 0.0, 2.007], [-4.013, 4.257, 4.013], [0.0, 4.257, 4.013], [-8.027, 4.257, 4.013], [-2.007, 2.838, 4.013], [-10.033, 2.838, 4.013], [-6.02, 2.838, 4.013], [-2.007, 1.419, 6.02], [-10.033, 1.419, 6.02], [-6.02, 1.419, 6.02], [0.0, 0.0, 6.02], [-8.027, 0.0, 6.02], [-4.013, 0.0, 6.02], [-2.017, 2.898, 7.988], [-6.008, 2.899, 7.987], [-12.015, 4.205, 7.997], [-8.052, 4.204, 7.996], [-4.012, 4.326, 8.064], [-10.034, 2.746, 8.093], [-6.113, 1.557, 10.006], [-7.938, 5.603, 9.98], [-0.086, 5.602, 9.984], [-1.911, 1.557, 10.01], [-4.011, 0.191, 10.033], [-10.033, 1.286, 10.131], [-6.992, 2.221, 12.322], [-1.032, 2.22, 12.33], [-7.309, 5.011, 12.325], [-0.712, 5.01, 12.331], [-4.011, 5.089, 12.376], [-4.01, 2.286, 12.362], [-10.028, 2.191, 12.458], [-5.593, 3.715, 13.721], [-2.43, 3.716, 13.726], [-5.555, 0.809, 13.815], [-2.47, 0.809, 13.824], [-8.532, 3.594, 13.856], [-11.526, 3.593, 13.859], [-8.488, 0.806, 13.876], [-11.57, 0.806, 13.878], [-4.021, 2.239, 15.69], [-7.03, 2.232, 15.757], [-10.021, 5.028, 15.71], [-0.988, 2.232, 15.754], [-4.02, 5.061, 15.756], [-7.004, 5.063, 15.798], [-1.016, 5.063, 15.798], [-10.02, 2.195, 15.788], [-5.503, 0.813, 17.635], [-2.518, 0.813, 17.623], [-11.535, 0.79, 17.641], [-8.525, 0.789, 17.653], [-5.502, 3.641, 17.627], [-2.519, 3.64, 17.615], [-11.531, 3.634, 17.642], [-8.529, 3.634, 17.654], [-4.001, 5.068, 19.483], [-1.009, 5.059, 19.498], [-10.04, 5.05, 19.517], [-7.011, 5.058, 19.501], [-4.002, 2.232, 19.498], [-1.008, 2.221, 19.499], [-10.039, 2.21, 19.503], [-7.012, 2.22, 19.501], [-5.51, 0.808, 21.358], [-2.508, 0.808, 21.366], [-11.524, 0.801, 21.374], [-8.539, 0.801, 21.366], [-5.513, 3.651, 21.359], [-2.505, 3.651, 21.367], [-11.526, 3.629, 21.366], [-8.538, 3.628, 21.358]]}}, {"contact_face": "(110)", "contact_strains_percent": [-0.4, -1.8], "area_angstrom2": 91.1, "formula": "Ge104Nb39Rh45", "electron_barrier_eV": 0.45, "hole_barrier_eV": 0.2, "interface_energy_J_per_m2": 0.54, "rough_electron_barriers_at_the_semiconductors_upper_and_lower_faces_from_the_field_in_its_middle_eV": [0.51, 0.39], "k_mesh": [4, 2, 1], "largest_force_eV_per_angstrom": 0.079, "relaxation_settled": true, "thickest_mixed_layer_angstrom": 2.1, "contact_atoms": 84, "contact_atoms_over_3.6_angstrom_from_the_semiconductors": 43, "structure_from_the_learned_potential": {"lattice_angstrom": [[8.027, 0.0, 0.0], [0.0, 11.351, 0.0], [3.734, 3.09, 40.102]], "species": ["Rh", "Rh", "Nb", "Nb", "Nb", "Rh", "Rh", "Rh", "Rh", "Nb", "Nb", "Nb", "Rh", "Nb", "Nb", "Nb", "Rh", "Nb", "Rh", "Rh", "Rh", "Rh", "Ge", "Ge", "Ge", "Ge", "Ge", "Ge", "Ge", "Ge", "Rh", "Ge", "Ge", "Ge", "Ge", "Ge", "Ge", "Ge", "Ge", "Ge", "Ge", "Ge", "Ge", "Ge", "Ge", "Ge", "Ge", "Ge", "Ge", "Ge", "Ge", "Ge", "Ge", "Ge", "Ge", "Ge", "Ge", "Ge", "Ge", "Ge", "Ge", "Ge", "Ge", "Ge", "Ge", "Ge", "Ge", "Ge", "Ge", "Ge", "Ge", "Ge", "Ge", "Ge", "Ge", "Ge", "Ge", "Ge", "Ge", "Ge", "Ge", "Ge", "Ge", "Ge", "Ge", "Ge", "Ge", "Ge", "Ge", "Ge", "Ge", "Ge", "Ge", "Ge", "Ge", "Ge", "Ge", "Ge", "Ge", "Ge", "Ge", "Ge", "Ge", "Ge", "Ge", "Ge", "Ge", "Ge", "Ge", "Ge", "Ge", "Ge", "Ge", "Ge", "Ge", "Ge", "Ge", "Ge", "Ge", "Ge", "Ge", "Rh", "Rh", "Ge", "Ge", "Ge", "Ge", "Ge", "Nb", "Rh", "Nb", "Rh", "Rh", "Ge", "Nb", "Nb", "Rh", "Rh", "Rh", "Nb", "Rh", "Nb", "Rh", "Rh", "Rh", "Nb", "Nb", "Nb", "Rh", "Rh", "Nb", "Nb", "Nb", "Nb", "Nb", "Nb", "Nb", "Nb", "Rh", "Rh", "Rh", "Rh", "Rh", "Rh", "Nb", "Nb", "Nb", "Nb", "Nb", "Nb", "Rh", "Rh", "Rh", "Rh", "Rh", "Rh", "Nb", "Nb", "Nb", "Nb", "Nb", "Nb", "Rh", "Rh", "Rh", "Rh", "Rh", "Rh"], "cartesian_positions_angstrom": [[4.086, 2.055, -16.158], [8.033, 1.979, -16.144], [2.069, 0.126, -16.003], [6.032, 7.655, -15.932], [2.035, 7.624, -15.917], [0.042, 5.597, -15.778], [4.025, 5.579, -15.776], [8.049, 9.661, -15.807], [4.058, 9.647, -15.805], [6.039, 0.188, -15.784], [6.056, 3.811, -15.705], [2.024, 3.706, -15.638], [8.017, 3.54, -13.935], [8.022, 7.627, -13.966], [4.05, 7.647, -13.941], [3.735, 0.674, -13.962], [4.054, 3.529, -13.857], [0.341, 0.612, -13.904], [2.033, 9.687, -13.825], [6.056, 9.814, -13.84], [6.037, 5.672, -13.764], [2.028, 5.61, -13.739], [6.019, 2.038, -13.364], [2.055, 2.445, -12.868], [4.053, 9.922, -12.323], [0.018, 9.791, -12.276], [8.016, 5.254, -12.29], [4.058, 5.3, -12.279], [2.014, 7.715, -12.211], [6.036, 7.794, -12.166], [7.894, 1.974, -11.661], [1.962, 1.457, -10.267], [3.992, 11.332, -10.257], [6.038, 1.375, -10.216], [0.02, 11.168, -10.214], [0.011, 5.698, -9.876], [4.029, 5.716, -9.866], [2.018, 7.102, -9.842], [6.036, 7.107, -9.822], [6.024, 2.725, -8.102], [2.008, 2.742, -8.104], [4.004, 10.04, -8.097], [8.033, 9.992, -8.04], [4.022, 4.156, -7.999], [8.027, 4.154, -7.997], [2.019, 8.607, -7.963], [6.009, 8.623, -7.958], [6.02, 7.095, -6.02], [6.02, 1.419, -6.02], [2.007, 7.095, -6.02], [2.007, 1.419, -6.02], [0.0, 0.0, -6.02], [0.0, 5.676, -6.02], [4.013, 0.0, -6.02], [4.013, 5.676, -6.02], [0.0, 9.932, -4.013], [0.0, 4.257, -4.013], [4.013, 9.932, -4.013], [4.013, 4.257, -4.013], [2.007, 2.838, -4.013], [2.007, 8.514, -4.013], [6.02, 2.838, -4.013], [6.02, 8.514, -4.013], [2.007, 1.419, -2.007], [2.007, 7.095, -2.007], [6.02, 1.419, -2.007], [6.02, 7.095, -2.007], [4.013, 5.676, -2.007], [4.013, 0.0, -2.007], [0.0, 5.676, -2.007], [0.0, 0.0, -2.007], [4.013, 4.257, 0.0], [4.013, 9.932, 0.0], [0.0, 4.257, 0.0], [0.0, 9.932, 0.0], [6.02, 8.514, 0.0], [6.02, 2.838, 0.0], [2.007, 8.514, 0.0], [2.007, 2.838, 0.0], [6.02, 7.095, 2.007], [6.02, 1.419, 2.007], [2.007, 7.095, 2.007], [2.007, 1.419, 2.007], [0.0, 0.0, 2.007], [0.0, 5.676, 2.007], [4.013, 0.0, 2.007], [4.013, 5.676, 2.007], [0.0, 9.932, 4.013], [0.0, 4.257, 4.013], [4.013, 9.932, 4.013], [4.013, 4.257, 4.013], [2.007, 2.838, 4.013], [2.007, 8.514, 4.013], [6.02, 2.838, 4.013], [6.02, 8.514, 4.013], [2.007, 1.419, 6.02], [2.007, 7.095, 6.02], [6.02, 1.419, 6.02], [6.02, 7.095, 6.02], [4.013, 5.676, 6.02], [4.013, 0.0, 6.02], [0.0, 5.676, 6.02], [0.0, 0.0, 6.02], [2.024, 8.549, 7.95], [3.966, 4.179, 7.997], [0.018, 4.255, 8.014], [5.98, 8.579, 8.03], [8.031, 9.92, 8.02], [6.038, 2.857, 8.013], [1.95, 2.757, 8.069], [3.989, 10.035, 8.14], [2.079, 7.168, 9.946], [0.039, 5.765, 9.937], [3.991, 5.652, 9.929], [6.003, 7.072, 9.958], [5.983, 1.638, 10.115], [1.863, 1.462, 10.2], [0.534, 10.635, 10.299], [3.965, 11.419, 10.305], [2.187, 8.945, 11.685], [5.83, 10.71, 11.909], [7.729, 1.022, 11.818], [7.727, 9.22, 12.122], [7.937, 4.936, 12.218], [5.801, 2.892, 12.216], [3.774, 5.014, 12.288], [1.78, 2.757, 12.303], [5.885, 7.385, 12.4], [3.645, 10.72, 13.53], [5.846, 5.141, 13.719], [3.63, 7.276, 13.882], [1.824, 4.999, 13.845], [5.799, 0.925, 13.977], [7.826, 10.798, 14.036], [0.005, 7.063, 13.992], [3.836, 2.867, 13.989], [5.74, 9.232, 14.046], [1.682, 9.128, 14.112], [1.735, 0.973, 14.056], [7.755, 2.981, 14.054], [3.828, 5.058, 15.779], [5.697, 7.012, 15.85], [3.754, 9.15, 15.977], [3.781, 0.964, 15.958], [7.793, 5.066, 15.825], [1.872, 6.98, 15.987], [1.831, 3.117, 15.973], [5.735, 3.126, 15.975], [7.763, 8.872, 16.071], [7.764, 1.218, 16.081], [5.858, 10.74, 16.185], [1.662, 10.746, 16.235], [7.752, 3.19, 17.938], [3.806, 3.128, 17.923], [7.786, 6.929, 17.899], [3.772, 6.983, 17.916], [7.772, 10.729, 18.345], [3.771, 10.742, 18.327], [1.768, 1.265, 18.104], [5.767, 1.231, 18.116], [1.796, 5.015, 17.926], [5.766, 5.091, 17.912], [1.767, 8.887, 18.115], [5.759, 8.864, 18.086], [5.775, 3.212, 20.025], [1.758, 3.185, 20.016], [5.743, 6.94, 19.941], [1.793, 6.911, 19.936], [5.782, 10.689, 20.292], [1.744, 10.748, 20.295], [7.779, 1.337, 20.157], [3.77, 1.314, 20.164], [7.782, 5.079, 20.003], [3.775, 5.039, 19.998], [7.786, 8.755, 20.156], [3.757, 8.809, 20.178], [3.799, 3.169, 22.098], [7.75, 3.195, 22.103], [3.716, 6.948, 22.07], [7.822, 6.962, 22.061], [3.758, 10.72, 22.28], [7.774, 10.707, 22.271], [5.78, 1.293, 22.19], [1.756, 1.399, 22.236], [5.771, 5.205, 22.05], [1.768, 5.066, 22.026], [5.769, 8.623, 22.279], [1.757, 8.711, 22.256]]}, "structure_relaxed_in_r2scan": {"lattice_angstrom": [[8.027, 0.0, 0.0], [0.0, 11.351, 0.0], [3.777, 3.069, 40.025]], "species": ["Rh", "Rh", "Nb", "Nb", "Nb", "Rh", "Rh", "Rh", "Rh", "Nb", "Nb", "Nb", "Rh", "Nb", "Nb", "Nb", "Rh", "Nb", "Rh", "Rh", "Rh", "Rh", "Ge", "Ge", "Ge", "Ge", "Ge", "Ge", "Ge", "Ge", "Rh", "Ge", "Ge", "Ge", "Ge", "Ge", "Ge", "Ge", "Ge", "Ge", "Ge", "Ge", "Ge", "Ge", "Ge", "Ge", "Ge", "Ge", "Ge", "Ge", "Ge", "Ge", "Ge", "Ge", "Ge", "Ge", "Ge", "Ge", "Ge", "Ge", "Ge", "Ge", "Ge", "Ge", "Ge", "Ge", "Ge", "Ge", "Ge", "Ge", "Ge", "Ge", "Ge", "Ge", "Ge", "Ge", "Ge", "Ge", "Ge", "Ge", "Ge", "Ge", "Ge", "Ge", "Ge", "Ge", "Ge", "Ge", "Ge", "Ge", "Ge", "Ge", "Ge", "Ge", "Ge", "Ge", "Ge", "Ge", "Ge", "Ge", "Ge", "Ge", "Ge", "Ge", "Ge", "Ge", "Ge", "Ge", "Ge", "Ge", "Ge", "Ge", "Ge", "Ge", "Ge", "Ge", "Ge", "Ge", "Ge", "Ge", "Ge", "Rh", "Rh", "Ge", "Ge", "Ge", "Ge", "Ge", "Nb", "Rh", "Nb", "Rh", "Rh", "Ge", "Nb", "Nb", "Rh", "Rh", "Rh", "Nb", "Rh", "Nb", "Rh", "Rh", "Rh", "Nb", "Nb", "Nb", "Rh", "Rh", "Nb", "Nb", "Nb", "Nb", "Nb", "Nb", "Nb", "Nb", "Rh", "Rh", "Rh", "Rh", "Rh", "Rh", "Nb", "Nb", "Nb", "Nb", "Nb", "Nb", "Rh", "Rh", "Rh", "Rh", "Rh", "Rh", "Nb", "Nb", "Nb", "Nb", "Nb", "Nb", "Rh", "Rh", "Rh", "Rh", "Rh", "Rh"], "cartesian_positions_angstrom": [[3.998, 2.154, -16.162], [8.008, 2.09, -16.181], [2.014, 0.186, -15.859], [5.988, 7.576, -15.9], [2.005, 7.576, -15.908], [-0.02, 5.49, -15.75], [3.998, 5.469, -15.744], [8.006, 9.576, -15.814], [3.995, 9.564, -15.805], [5.968, 0.16, -15.93], [6.02, 3.701, -15.616], [1.976, 3.724, -15.642], [8.031, 3.514, -13.818], [8.008, 7.592, -14.001], [3.999, 7.602, -13.951], [4.066, 0.614, -14.012], [3.984, 3.509, -13.767], [-0.118, 0.512, -14.047], [1.987, 9.662, -13.865], [6.002, 9.633, -13.85], [6.004, 5.612, -13.754], [1.993, 5.624, -13.745], [5.995, 2.252, -13.057], [1.986, 2.112, -13.206], [3.992, 9.908, -12.369], [-0.009, 9.825, -12.35], [8.015, 5.3, -12.266], [3.996, 5.315, -12.255], [1.987, 7.748, -12.194], [6.017, 7.724, -12.192], [8.026, 1.902, -11.569], [1.966, 1.307, -10.212], [4.011, 11.25, -10.268], [6.063, 1.308, -10.206], [0.006, 11.06, -10.225], [-0.009, 5.702, -9.852], [4.001, 5.719, -9.849], [1.99, 7.11, -9.841], [6.014, 7.104, -9.835], [6.015, 2.723, -8.114], [2.004, 2.722, -8.117], [4.008, 10.036, -8.069], [8.023, 9.977, -8.001], [4.01, 4.147, -8.002], [8.022, 4.141, -8.0], [2.019, 8.611, -7.964], [5.998, 8.612, -7.962], [6.02, 7.095, -6.02], [6.02, 1.419, -6.02], [2.007, 7.095, -6.02], [2.007, 1.419, -6.02], [0.0, 0.0, -6.02], [0.0, 5.676, -6.02], [4.013, 0.0, -6.02], [4.013, 5.676, -6.02], [0.0, 9.932, -4.013], [0.0, 4.257, -4.013], [4.013, 9.932, -4.013], [4.013, 4.257, -4.013], [2.007, 2.838, -4.013], [2.007, 8.514, -4.013], [6.02, 2.838, -4.013], [6.02, 8.514, -4.013], [2.007, 1.419, -2.007], [2.007, 7.095, -2.007], [6.02, 1.419, -2.007], [6.02, 7.095, -2.007], [4.013, 5.676, -2.007], [4.013, 0.0, -2.007], [0.0, 5.676, -2.007], [0.0, 0.0, -2.007], [4.013, 4.257, 0.0], [4.013, 9.932, 0.0], [0.0, 4.257, 0.0], [0.0, 9.932, 0.0], [6.02, 8.514, 0.0], [6.02, 2.838, 0.0], [2.007, 8.514, 0.0], [2.007, 2.838, 0.0], [6.02, 7.095, 2.007], [6.02, 1.419, 2.007], [2.007, 7.095, 2.007], [2.007, 1.419, 2.007], [0.0, 0.0, 2.007], [0.0, 5.676, 2.007], [4.013, 0.0, 2.007], [4.013, 5.676, 2.007], [0.0, 9.932, 4.013], [0.0, 4.257, 4.013], [4.013, 9.932, 4.013], [4.013, 4.257, 4.013], [2.007, 2.838, 4.013], [2.007, 8.514, 4.013], [6.02, 2.838, 4.013], [6.02, 8.514, 4.013], [2.007, 1.419, 6.02], [2.007, 7.095, 6.02], [6.02, 1.419, 6.02], [6.02, 7.095, 6.02], [4.013, 5.676, 6.02], [4.013, 0.0, 6.02], [0.0, 5.676, 6.02], [0.0, 0.0, 6.02], [2.018, 8.547, 7.961], [3.964, 4.174, 7.994], [0.037, 4.267, 8.017], [5.981, 8.564, 8.036], [8.022, 9.923, 8.018], [6.055, 2.885, 7.987], [1.955, 2.752, 8.059], [3.995, 10.025, 8.115], [2.067, 7.181, 9.965], [0.038, 5.753, 9.956], [3.962, 5.639, 9.92], [5.988, 7.04, 9.947], [5.999, 1.666, 10.088], [1.856, 1.402, 10.166], [0.508, 10.641, 10.311], [4.026, 11.459, 10.23], [2.138, 8.978, 11.654], [5.855, 10.714, 11.873], [7.702, 1.072, 11.842], [7.671, 9.163, 12.114], [7.918, 4.988, 12.271], [5.75, 2.87, 12.195], [3.731, 5.037, 12.276], [1.748, 2.744, 12.277], [5.826, 7.321, 12.392], [3.592, 10.69, 13.378], [5.815, 5.027, 13.712], [3.636, 7.189, 13.942], [1.791, 4.984, 13.839], [5.753, 0.896, 13.952], [7.826, 10.762, 13.989], [-0.129, 7.068, 14.07], [3.794, 2.85, 13.964], [5.652, 9.231, 13.972], [1.671, 9.0, 14.076], [1.746, 0.948, 14.008], [7.73, 2.915, 14.097], [3.802, 4.988, 15.784], [5.707, 6.967, 15.879], [3.735, 9.108, 15.952], [3.769, 0.929, 15.925], [7.76, 4.997, 15.826], [1.82, 6.892, 15.958], [1.81, 3.07, 15.913], [5.717, 3.045, 15.924], [7.748, 8.94, 16.052], [7.768, 1.097, 16.05], [5.823, 10.695, 16.15], [1.694, 10.688, 16.165], [7.755, 3.127, 17.888], [3.79, 3.088, 17.856], [7.743, 6.899, 17.83], [3.79, 6.936, 17.843], [7.786, 10.71, 18.354], [3.74, 10.713, 18.307], [1.769, 1.235, 18.06], [5.755, 1.189, 18.077], [1.768, 4.94, 17.915], [5.763, 4.982, 17.884], [1.752, 8.835, 18.045], [5.752, 8.857, 18.039], [5.806, 3.138, 20.005], [1.714, 3.124, 20.056], [5.725, 6.866, 19.816], [1.793, 6.857, 19.779], [5.76, 10.659, 20.233], [1.755, 10.666, 20.239], [7.771, 1.298, 20.13], [3.762, 1.328, 20.113], [7.779, 5.048, 19.953], [3.758, 4.955, 19.953], [7.773, 8.702, 20.089], [3.754, 8.749, 20.11], [3.788, 3.099, 22.165], [7.743, 3.133, 22.187], [3.76, 6.912, 21.947], [7.772, 6.936, 21.95], [3.75, 10.652, 22.217], [7.78, 10.65, 22.2], [5.766, 1.261, 22.166], [1.75, 1.261, 22.159], [5.768, 5.109, 21.949], [1.748, 5.116, 21.938], [5.762, 8.576, 22.224], [1.751, 8.565, 22.213]]}}, {"contact_face": "(100)", "contact_strains_percent": [4.2, -0.4], "area_angstrom2": 45.6, "formula": "Ge49Nb16Rh22", "electron_barrier_eV": 0.52, "hole_barrier_eV": 0.14, "interface_energy_J_per_m2": 0.4, "depth_of_the_deepest_atom_whose_bonding_differs_from_the_bulks_angstrom": 6.0, "k_mesh": [4, 4, 1], "largest_force_eV_per_angstrom": 0.101, "relaxation_settled": true, "thickest_mixed_layer_angstrom": 2.4, "contact_atoms": 38, "contact_atoms_over_3.6_angstrom_from_the_semiconductors": 19, "structure_from_the_learned_potential": {"lattice_angstrom": [[4.013, 5.676, 0.0], [-4.013, 5.676, 0.0], [-0.093, 3.737, 36.629]], "species": ["Rh", "Rh", "Rh", "Rh", "Nb", "Nb", "Nb", "Nb", "Rh", "Rh", "Rh", "Rh", "Ge", "Ge", "Ge", "Ge", "Ge", "Ge", "Rh", "Ge", "Ge", "Ge", "Ge", "Ge", "Ge", "Ge", "Ge", "Ge", "Ge", "Ge", "Ge", "Ge", "Ge", "Ge", "Ge", "Ge", "Ge", "Ge", "Ge", "Ge", "Ge", "Ge", "Ge", "Ge", "Ge", "Ge", "Ge", "Ge", "Ge", "Ge", "Ge", "Ge", "Ge", "Ge", "Ge", "Ge", "Ge", "Ge", "Ge", "Rh", "Ge", "Rh", "Ge", "Rh", "Rh", "Rh", "Ge", "Nb", "Nb", "Nb", "Nb", "Rh", "Rh", "Rh", "Rh", "Nb", "Nb", "Nb", "Nb", "Rh", "Rh", "Rh", "Rh", "Nb", "Nb", "Nb", "Nb"], "cartesian_positions_angstrom": [[-1.97, 3.092, -14.663], [-1.923, 8.77, -14.68], [-1.99, 5.936, -14.676], [2.116, 5.932, -14.649], [0.048, 4.4, -13.435], [0.064, 7.262, -13.394], [0.056, 10.225, -13.39], [0.065, 1.678, -13.019], [-2.047, 3.042, -11.856], [-1.933, 5.836, -11.856], [-1.763, 8.696, -11.86], [1.95, 5.833, -11.791], [0.141, 4.069, -10.832], [0.034, 10.42, -10.683], [0.082, 7.201, -10.704], [-1.153, 1.607, -10.024], [-2.575, 7.256, -9.936], [-0.366, 4.584, -8.336], [-0.576, 7.081, -8.369], [-0.139, 9.914, -8.173], [-2.163, 2.727, -8.05], [1.675, 3.121, -7.819], [-2.007, 7.095, -6.02], [2.007, 7.095, -6.02], [-4.013, 5.676, -6.02], [0.0, 5.676, -6.02], [0.0, 9.932, -4.013], [0.0, 4.257, -4.013], [-2.007, 8.514, -4.013], [-2.007, 2.838, -4.013], [-2.007, 7.095, -2.007], [2.007, 7.095, -2.007], [-4.013, 5.676, -2.007], [0.0, 5.676, -2.007], [0.0, 9.932, 0.0], [0.0, 4.257, 0.0], [-2.007, 8.514, 0.0], [-2.007, 2.838, 0.0], [-2.007, 7.095, 2.007], [2.007, 7.095, 2.007], [-4.013, 5.676, 2.007], [0.0, 5.676, 2.007], [0.0, 9.932, 4.013], [0.0, 4.257, 4.013], [-2.007, 8.514, 4.013], [-2.007, 2.838, 4.013], [-2.007, 7.095, 6.02], [2.007, 7.095, 6.02], [-4.013, 5.676, 6.02], [0.0, 5.676, 6.02], [-2.019, 2.869, 7.969], [-0.018, 9.917, 8.018], [-0.0, 4.234, 8.025], [-2.007, 8.463, 8.119], [2.017, 7.04, 9.86], [0.014, 11.328, 10.033], [0.022, 5.614, 10.052], [-2.002, 7.157, 10.246], [1.757, 8.153, 12.032], [0.379, 1.633, 12.169], [0.174, 4.297, 12.196], [-0.524, 6.861, 12.276], [-0.279, 10.36, 12.274], [-2.067, 4.415, 13.444], [2.028, 6.291, 13.487], [2.035, 3.536, 13.576], [-2.126, 6.825, 14.05], [0.269, 8.172, 14.665], [-0.366, 2.554, 14.709], [0.084, 5.316, 14.878], [-0.162, 10.98, 15.019], [-2.014, 4.05, 16.272], [1.938, 3.938, 16.302], [1.933, 6.818, 16.321], [-1.974, 6.844, 16.445], [-0.036, 11.133, 17.816], [-0.05, 2.556, 17.65], [-0.025, 5.444, 17.814], [-0.006, 8.349, 17.661], [-1.982, 4.041, 19.116], [-1.986, 6.879, 19.174], [1.924, 4.029, 19.124], [1.929, 6.877, 19.12], [-0.032, 11.108, 20.481], [-0.035, 2.565, 20.42], [-0.032, 5.467, 20.671], [-0.026, 8.33, 20.445]]}, "structure_relaxed_in_r2scan": {"lattice_angstrom": [[4.013, 5.676, 0.0], [-4.013, 5.676, 0.0], [-0.079, 3.751, 36.592]], "species": ["Rh", "Rh", "Rh", "Rh", "Nb", "Nb", "Nb", "Nb", "Rh", "Rh", "Rh", "Rh", "Ge", "Ge", "Ge", "Ge", "Ge", "Ge", "Rh", "Ge", "Ge", "Ge", "Ge", "Ge", "Ge", "Ge", "Ge", "Ge", "Ge", "Ge", "Ge", "Ge", "Ge", "Ge", "Ge", "Ge", "Ge", "Ge", "Ge", "Ge", "Ge", "Ge", "Ge", "Ge", "Ge", "Ge", "Ge", "Ge", "Ge", "Ge", "Ge", "Ge", "Ge", "Ge", "Ge", "Ge", "Ge", "Ge", "Ge", "Rh", "Ge", "Rh", "Ge", "Rh", "Rh", "Rh", "Ge", "Nb", "Nb", "Nb", "Nb", "Rh", "Rh", "Rh", "Rh", "Nb", "Nb", "Nb", "Nb", "Rh", "Rh", "Rh", "Rh", "Nb", "Nb", "Nb", "Nb"], "cartesian_positions_angstrom": [[-2.021, 3.071, -14.648], [-1.925, 8.749, -14.663], [-1.935, 5.896, -14.659], [2.029, 5.885, -14.648], [0.035, 4.317, -13.472], [0.042, 7.295, -13.448], [0.047, 10.314, -13.435], [0.055, 1.654, -13.064], [-2.147, 3.064, -11.812], [-1.883, 5.85, -11.82], [-1.671, 8.754, -11.791], [1.834, 5.83, -11.796], [0.112, 4.041, -10.836], [0.01, 10.483, -10.689], [0.067, 7.218, -10.709], [-1.183, 1.573, -10.041], [-2.561, 7.258, -9.932], [-0.318, 4.53, -8.32], [-0.504, 7.047, -8.394], [-0.129, 9.947, -8.177], [-2.156, 2.733, -8.055], [1.73, 3.089, -7.819], [-2.007, 7.095, -6.02], [2.007, 7.095, -6.02], [-4.013, 5.676, -6.02], [0.0, 5.676, -6.02], [0.0, 9.932, -4.013], [0.0, 4.257, -4.013], [-2.007, 8.514, -4.013], [-2.007, 2.838, -4.013], [-2.007, 7.095, -2.007], [2.007, 7.095, -2.007], [-4.013, 5.676, -2.007], [0.0, 5.676, -2.007], [0.0, 9.932, 0.0], [0.0, 4.257, 0.0], [-2.007, 8.514, 0.0], [-2.007, 2.838, 0.0], [-2.007, 7.095, 2.007], [2.007, 7.095, 2.007], [-4.013, 5.676, 2.007], [0.0, 5.676, 2.007], [0.0, 9.932, 4.013], [0.0, 4.257, 4.013], [-2.007, 8.514, 4.013], [-2.007, 2.838, 4.013], [-2.007, 7.095, 6.02], [2.007, 7.095, 6.02], [-4.013, 5.676, 6.02], [0.0, 5.676, 6.02], [-2.018, 2.879, 7.944], [-0.017, 9.921, 7.999], [0.006, 4.221, 7.992], [-1.999, 8.474, 8.099], [2.004, 7.038, 9.81], [0.017, 11.344, 10.007], [0.009, 5.618, 10.005], [-2.001, 7.171, 10.225], [1.768, 8.12, 12.014], [0.346, 1.722, 12.114], [0.176, 4.366, 12.197], [-0.484, 6.895, 12.245], [-0.262, 10.417, 12.273], [-2.065, 4.32, 13.496], [2.038, 6.279, 13.506], [2.039, 3.515, 13.574], [-2.142, 6.762, 13.954], [0.246, 8.104, 14.695], [-0.328, 2.501, 14.756], [0.072, 5.276, 14.918], [-0.153, 10.925, 15.047], [-2.035, 3.994, 16.268], [1.953, 3.915, 16.284], [1.96, 6.804, 16.299], [-1.987, 6.82, 16.368], [-0.018, 11.156, 17.795], [-0.045, 2.619, 17.651], [-0.058, 5.476, 17.823], [-0.025, 8.323, 17.66], [-2.027, 4.021, 19.109], [-2.053, 6.871, 19.141], [1.958, 4.025, 19.11], [1.963, 6.874, 19.091], [-0.046, 11.076, 20.419], [-0.041, 2.619, 20.397], [-0.038, 5.434, 20.652], [-0.034, 8.226, 20.41]]}}], "notes_on_the_results": {"notes": ["at hole barriers under 0.02 eV the Fermi level is inside r²SCAN's own valence band, whose holes may hold the barrier up", "in 3 of its 4 cells the two crystals have mixed, so the interface isn't abrupt: the barrier there is that of the mixed layer found, and not of the contact's own crystal and face, and the interface energy includes the heat of that reaction, as far as this thin cell and short search let it go", "the search could add or remove atoms at the chemical potentials given, as if from a reservoir, and the interface energy includes what that gained; had the two crystals been their only source, with pure elements left over, the same cells would give 0.71 J/m², or less if those elements reacted in turn"]}, "run_times": ["structure search with the learned potential PET-MAD, 7 runs (87 to 188 atoms): 499 to 1,155 s each on 16 vCPUs (AMD EPYC, Intel Xeon).", "r²SCAN relaxation in our DFT code, 3 runs (87 to 136 atoms): 168 to 515 s each on 16 vCPUs (Intel Xeon).", "r²SCAN single point in our DFT code (132 atoms): 1,352 s on 16 vCPUs (Intel Xeon).", "r²SCAN single point in our DFT code, 2 runs (87 to 136 atoms): 152 to 207 s each on 16 vCPUs (AMD EPYC, Intel Xeon).", "r²SCAN relaxation in our DFT code (188 atoms): 353 s on 60 vCPUs (AMD EPYC).", "r²SCAN single point in our DFT code (188 atoms): 220 s on 60 vCPUs (Intel Xeon)."]}